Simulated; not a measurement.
{"formula": "La2Zr2O7", "space_group": "Cmc2_1", "property": "Seebeck coefficient against doping and temperature", "of": {"carriers": "holes"}, "method": {"name": "Boltzmann equation at a constant relaxation time, on r²SCAN's bands with spin–orbit coupling", "program": "The DFT code and BoltzTraP2 26.3.1", "known_error": "In our only tests with gaps over 1 eV in r²SCAN, on three oxides and TiCoSb, whose gaps reach 2.2 eV, it fell short of all 14 measured coefficients, typically by a third. Our checks add no k-points between the lines that a note describes, so a value can occasionally be off by several times what they show, above all where many bands cross near an edge, as in a supercell."}, "notes": ["Each mass is that of one parabolic band with as many holes and the same conductivity or Seebeck coefficient.", "The values without an axis are for grains of all orientations side by side.", "While one sign of carrier conducts, the coefficient depends on how the relaxation time changes with energy, and not on its length. The second set of values has scattering in proportion to the density of states, which in doped crystals missed measurements by more, nearly always falling short, and sometimes had the wrong sign.", "Doping only moves the Fermi level in the static crystal's bands, which is crude at 10²¹ per cm³. Phonon drag and polarons are left out, and whether the crystal can be so doped or so heated isn't calculated.", "The remaining notes are on the crystal's structure and ground state.", "The gap in r²SCAN is typically 20 to 30% too narrow, by our tests."], "caution": "Some of these results are doubtful; see the notes after them.", "structure": {"cell": {"a": 4.087, "b": 27.558, "c": 5.79}, "sites": [["La", "4a", 0, 0.0566, 0], ["La", "4a", 0, 0.2161, 0.4416], ["Zr", "4a", 0, 0.3423, 0.4534], ["Zr", "4a", 0, 0.4461, 0.9679], ["O", "4a", 0, 0.0415, 0.4389], ["O", "4a", 0, 0.1483, 0.9399], ["O", "4a", 0, 0.2849, 0.6849], ["O", "4a", 0, 0.2898, 0.195], ["O", "4a", 0, 0.3901, 0.7405], ["O", "4a", 0, 0.4114, 0.2746], ["O", "4a", 0, 0.4861, 0.6374]], "relaxed_in": "r²SCAN", "starting_structure": "a guess, made by putting other elements into another crystal's structure, and relaxing or resizing it with learned potentials"}, "values": {"net_doping_per_cm3": [1e+18, 1e+19, 1e+20, 1e+21], "seebeck_coefficient_microvolt_per_K": {"300 K": [741, 543, 346, 159], "600 K": [820, 622, 424, 229], "900 K": [868, 670, 472, 276]}, "seebeck_coefficient_with_scattering_by_density_of_states_microvolt_per_K": {"300 K": [688, 490, 294, 113], "600 K": [790, 591, 394, 204], "900 K": [850, 651, 453, 260]}, "seebeck_coefficient_by_axis_microvolt_per_K": {"a": {"300 K": [795, 596, 400, 217], "600 K": [912, 714, 516, 321], "900 K": [947, 749, 550, 352]}, "b": {"300 K": [694, 495, 297, 102], "600 K": [null, null, null, null], "900 K": [null, null, null, null]}, "c": {"300 K": [745, 547, 350, 160], "600 K": [798, 599, 401, 201], "900 K": [828, 630, 432, 232]}}, "conductivity_over_relaxation_time_1e18_per_ohm_m_s": {"300 K": [0.0039, 0.039, 0.38, 3.2], "600 K": [0.0024, 0.024, 0.24, 2.2], "900 K": [0.0018, 0.018, 0.18, 1.8]}, "conductivity_over_relaxation_time_by_axis_1e18_per_ohm_m_s": {"a": {"300 K": [0.0014, 0.014, 0.14, 1.4], "600 K": [0.0016, 0.016, 0.16, 1.6], "900 K": [0.0019, 0.019, 0.19, 1.9]}, "b": {"300 K": [0.0023, 0.023, 0.22, 1.5], "600 K": [null, null, null, null], "900 K": [null, null, null, null]}, "c": {"300 K": [0.0078, 0.078, 0.77, 6.8], "600 K": [0.0045, 0.045, 0.45, 4.1], "900 K": [0.003, 0.03, 0.3, 2.8]}}, "fermi_level_below_the_valence_band_top_eV": {"300 K": [-0.17, -0.11, -0.05, 0.02], "600 K": [-0.39, -0.28, -0.16, -0.03], "900 K": [-0.64, -0.46, -0.28, -0.1]}, "conductivity_mass_in_electron_masses": {"300 K": [7.3, 7.3, 7.4, 8.7], "600 K": [12, 12, 12, 13], "900 K": [15, 15, 15, 16]}, "seebeck_mass_in_electron_masses": {"300 K": [6.8, 6.8, 6.8, 6.6], "600 K": [6.3, 6.3, 6.3, 6.1], "900 K": [6.1, 6.1, 6.1, 6.0]}, "highest_power_factor_over_relaxation_time_1e10_W_per_m_K2_s": {"300 K": 8.3, "600 K": 11, "900 K": 13}, "doping_at_that_power_factor_per_cm3": {"300 K": 8e+20, "600 K": 1e+21, "900 K": 1e+21}, "seebeck_coefficient_at_that_power_factor_microvolt_per_K": {"300 K": 176, "600 K": 229, "900 K": 276}, "gap_of_these_bands_eV": 4.24}, "ground_state": {"method": "r²SCAN", "program": "dft", "energy_above_hull_meV_per_atom": 70, "magnetic_order": "none"}, "notes_on_the_results": {"notes": ["The holes are so heavy that they may hop rather than move in bands, which the calculation assumes.", "The bands have a gap of 4.24 eV, against a gap of 4.26 eV without spin–orbit coupling. r²SCAN puts empty f bands too low and filled ones too high, so these results would be unreliable if the narrow f bands of La lay near a band edge, which this calculation doesn't tell.", "The sums count the calculated bands' states within 1.2 eV of the band edges, with BoltzTraP2's limit on the Fermi function's argument (fd._FD_XMAX) set to 60. For the second set, our script finds the mean squared velocity at each energy in bins of 0.005 meV, on up to eight randomly shifted k-meshes.", "BoltzTraP2 interpolated the bands from 245 k-points that symmetry leaves distinct, and misses further points near the edges by about 1 meV. The crystal's lattice planes lie up to 13.8 Å apart, so each k-point near a band edge was put on a line of 12 across the zone, at right angles to those planes. As a check, the sums were repeated with lines of half as many, and with a Fourier series that is smoother from one line to the next, each time with other random shifts. That changes the given tables of Seebeck coefficients and conductivities by 4% or less, with a coefficient's size taken as at least 86 μV/K and at most 500. Any that it changes by over 5%, or doesn't give, is null, as is an axis's coefficient wherever its conductivity is. So is any mass or power factor that rests on one, or itself changes by over 10%, or whose best doping isn't settled.", "The highest power factor is sought among the dopings of 10¹⁷ to 10²¹ per cm³ that give the coefficient the carriers' own sign, and leave the Fermi level within 0.5 eV of the gap. At 600 and 900 K it is still rising at one of those limits.", "The remaining notes are on the crystal's structure and ground state.", "The crystal lies 70 meV per atom above another structure of this formula, a measured one (COD 2002248) in space group Fd-3m."]}, "run_times": {"this_property": ["r²SCAN+SOC single point with band energies, 3 runs (22 atoms, 40 k-points): from 66 s (bands at 40 k-points) to 4.5 min (bands at 152 k-points) on 16 vCPUs, summing to 7.4 min.", "BoltzTraP2, band interpolation and Boltzmann transport, 3 runs (22 atoms, 66 bands): from 45 s (130 irreducible k-points) to 65 s (245 irreducible k-points) on 4 vCPUs (AMD EPYC), summing to 2.6 min.", "Together these used 2.1 vCPU-hours."]}}